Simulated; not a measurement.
{"material": "amorphous La₅₈Si₄₂ oxide", "nominal_atomic_percent": {"La": 21.4, "O": 63.1, "Si": 15.5}, "how_its_cells_were_made": "The learned potential PET-MAD-S 1.6 cooled 6 melts of about 102 atoms (starting temperature 3800 to 4100 K) at 84 to 90 K/ps, with its pressure corrected to DFT's, to 45% of their starting temperature, and then to 300 K in a few ps. VASP, in r²SCAN+rVV10 without spin, then relaxed each glass's atoms and volume at 0 K. Springs kept the hot anions from pairing. So fast a quench leaves more disorder than a real glass has, and the composition may really crystallise or unmix.", "cell": "Number 5 of 6. One cell's values scatter about the glass's.", "atoms_in_the_cell": {"La": 22, "O": 65, "Si": 16}, "structure": {"method": "A learned potential's quench, last relaxed in r²SCAN+rVV10 by our DFT code.", "cubic_cell_side_angstrom": 11.459, "positions_angstrom": {"La": [[8.08, 8.66, 3.39], [7.52, 9.24, 10.7], [0.79, 8.77, 9.28], [4.36, 2.0, 2.99], [6.68, 4.31, 0.78], [10.53, 6.85, 5.91], [3.7, 11.02, 10.95], [0.5, 1.57, 0.31], [10.14, 4.98, 2.71], [9.19, 10.12, 6.87], [7.04, 4.8, 8.67], [1.83, 5.58, 0.49], [4.35, 8.84, 2.75], [7.17, 1.07, 8.96], [9.1, 0.88, 3.32], [3.74, 2.41, 7.74], [3.34, 6.41, 8.78], [6.35, 7.22, 6.21], [1.51, 0.49, 5.44], [0.22, 8.68, 2.75], [4.97, 10.87, 5.72], [10.89, 3.89, 9.12]], "O": [[2.73, 4.45, 7.1], [2.2, 7.1, 2.79], [9.7, 7.79, 10.54], [2.54, 0.79, 1.26], [3.1, 9.36, 9.09], [8.86, 3.46, 1.5], [11.37, 10.83, 7.76], [5.04, 8.9, 7.21], [2.67, 10.07, 6.19], [4.85, 11.29, 8.33], [4.44, 3.19, 0.84], [9.9, 4.65, 5.08], [10.93, 2.38, 3.41], [9.44, 10.46, 4.36], [9.1, 3.31, 7.52], [3.25, 4.4, 10.19], [2.44, 9.7, 1.46], [0.18, 5.03, 7.22], [1.25, 11.2, 10.05], [6.13, 6.1, 10.82], [5.07, 0.01, 1.72], [10.25, 7.97, 8.06], [7.62, 10.64, 1.91], [1.57, 1.37, 7.77], [7.71, 7.58, 8.74], [3.22, 10.97, 3.61], [6.16, 2.53, 7.02], [3.83, 5.36, 4.02], [1.75, 7.75, 7.31], [8.43, 8.2, 5.77], [7.2, 1.68, 1.35], [8.3, 2.66, 10.53], [10.1, 7.19, 3.67], [8.17, 2.72, 5.16], [7.76, 5.22, 6.39], [1.26, 6.65, 9.97], [3.21, 7.72, 5.07], [9.32, 5.6, 9.19], [8.59, 6.3, 1.14], [6.15, 1.28, 4.49], [1.03, 3.27, 5.36], [3.42, 1.77, 10.2], [0.7, 8.68, 5.1], [6.46, 11.43, 11.02], [7.53, 0.43, 6.5], [5.92, 4.06, 3.05], [9.61, 8.78, 1.38], [11.03, 1.56, 9.48], [0.4, 3.74, 11.29], [5.6, 3.18, 9.92], [2.11, 2.04, 3.48], [1.44, 5.81, 5.12], [5.84, 8.31, 0.97], [5.45, 9.21, 9.86], [3.58, 1.33, 5.76], [1.01, 4.4, 2.78], [9.72, 1.03, 0.87], [5.31, 5.82, 7.76], [11.21, 6.73, 1.09], [0.65, 11.08, 2.85], [4.9, 6.0, 1.67], [3.67, 7.16, 11.2], [8.3, 10.61, 8.98], [6.16, 6.69, 3.84], [5.91, 9.35, 4.29]], "Si": [[2.19, 11.08, 2.33], [4.14, 3.14, 10.71], [8.79, 3.99, 6.07], [2.61, 6.43, 4.19], [1.38, 4.59, 6.26], [5.15, 6.98, 0.3], [0.58, 0.51, 8.74], [8.64, 2.17, 0.56], [5.27, 5.51, 3.23], [9.23, 7.19, 9.05], [6.57, 0.15, 1.17], [4.62, 9.65, 8.56], [6.95, 1.8, 5.8], [9.75, 7.32, 0.68], [2.08, 8.59, 5.98], [0.91, 3.08, 3.7]]}}, "density": {"method": "The volume that VASP's r²SCAN+rVV10 gave after the learned potential's quench.", "known_error": "It was 4% from the measured density (root mean square) in 45 oxide glasses and dense films.", "g_per_cm3": 5.02}, "thermal_conductivity": {"method": "Calculated by the harmonic theory of Allen and Feldman, in r²SCAN+rVV10 without spin, by our plane-wave PAW DFT code. That relaxed the cell's atoms again at its volume, to 0.003 eV/Å, and found its force constants by perturbation theory, at 500 eV and Γ. They were interpolated to 4×4×4 wavevectors, with the long-ranged forces of the Born charges. A mode's diffusivity sums its couplings to the others by the heat flux, and we gave that sum's delta function a Gaussian's standard deviation of 1 meV, which is four spacings of the lower half of the modes. The modes have Bose–Einstein statistics, and the structure is frozen at every temperature. Anharmonicity, the long free paths of sound waves, any electrons' heat and a film's interfaces are left out.", "known_error": "It usually reads low, and it failed its check on films. For about 55 bulk oxide glasses at room temperature, it gave a median 0.8 of the measured value, and 0.65 to 1.1 for eight in ten. About a quarter of those were measured as diffusivities, which we multiplied by our own heat capacities. For 19 oxide and nitride films the median was 0.8 too, but that range was 0.5 to 1.6, and it predicted the changes between one laboratory's films no better than assuming none. In–Zn and In–Ga–Zn oxides read 0.45 to 0.75, and no oxide of Hf or Zr could be checked. Other temperatures are nearly unchecked, and the cold values can be much lower still, as Si₃N₄'s was at 100 K.", "at_300_k_w_per_m_k": 0.647, "along_x_y_and_z_at_300_k_w_per_m_k": [0.606, 0.651, 0.683], "by_temperature_w_per_m_k": {"100 K": 0.367, "150 K": 0.479, "200 K": 0.555, "250 K": 0.609, "300 K": 0.647, "400 K": 0.696, "500 K": 0.725, "600 K": 0.743}}, "dielectric_response": {"method": "Perturbation theory in r²SCAN+rVV10 by our DFT code, on a shifted 2×2×2 mesh, with the ions' part from the harmonic modes at Γ. One soft mode can dominate that part in a cell.", "known_error": "These weren't themselves checked against measurements. In 356 oxide cells both constants were a median 2% above those of a method in VASP, whose static constant erred by about 25% against measured oxides. That one was 1.6 to 1.8 times too high for five of nine films with much La or Zr, and only 0.4 to 0.6 of the four highest measured constants, those of Nb₂O₅, SrTa₂O₆, LaLuO₃ and a bismuth borate.", "electronic_dielectric_constant": 3.46, "static_dielectric_constant": 16.0, "mean_born_charges_e": {"La": 4.03, "O": -2.14, "Si": 3.17}}, "run_times": ["r²SCAN+rVV10 relaxation, perturbation theory with a field and Allen–Feldman sums in our DFT code (103 atoms): 662 s on 16 vCPUs (AMD EPYC)."]}